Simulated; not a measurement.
{"formula": "Si3N4", "space_group": "Fd-3m", "property": "an insulator's quasiparticle gap, as photoemission measures it", "method": {"name": "G₀W₀, starting from the crystal as relaxed in r²SCAN", "program": "dft", "settings": {"start": "HSE06"}, "as_run": ["G₀W₀ from HSE06, by the DFT code, on the structure that r²SCAN relaxed in the DFT code, with the screening's full dependence on frequency and without spin–orbit coupling or phonons."], "by_quantity": ["band gap, least direct gap: G₀W₀ from HSE06"], "in_general": "One step of many-body perturbation theory corrects a starting functional's band edges for screened exchange and correlation. Excitons, phonons and spin–orbit coupling, which usually lower absorption edges, are left out. Started from r²SCAN it averaged 0.1 eV above 24 simple solids' measured gaps, and started from HSE06 0.3, scattering by 0.2. From r²SCAN, shallow filled d levels left gaps too narrow, by 1.4 eV in CuCl and 0.5 in ZnO, probably partly because our basis is incomplete. The DFT code calculates the quasiparticle levels. Our own scripts extrapolate them in plane waves and k-points, interpolate the corrections onto the crystal's denser bands, and for heavy atoms may estimate spin–orbit coupling from its effect in r²SCAN.", "caveats": ["Those differ slightly, which adds to the error of any difference between the runs, and can by itself fail a check."]}, "notes": ["G₀W₀ from HSE06, by the DFT code, on the structure that r²SCAN relaxed in the DFT code, with the screening's full dependence on frequency and without spin–orbit coupling or phonons."], "caution": "Some of these results are doubtful; see the notes after them.", "structure": {"origin_choice": 2, "cell": {"a": 7.73}, "sites": [["Si", "8a", 0.125, 0.125, 0.125], ["Si", "16d", 0.5, 0.5, 0.5], ["N", "32e", 0.2574, 0.2574, 0.2574]], "relaxed_in": "r²SCAN", "starting_structure": "a calculated one from the Open Quantum Materials Database"}, "values": {"band_gap_by_G₀W₀_from_HSE06_in_eV": 5.75, "least_direct_gap_by_G₀W₀_from_HSE06_in_eV": 5.8, "excess_of_the_least_direct_gap_over_the_band_gap_by_G₀W₀_from_HSE06_in_eV": 0.05}, "notes_on_the_results": {"notes": ["Band gap by G₀W₀: 5.75 eV, indirect, from a point near k = (0.33, 0.33, 0) to Γ. The least direct gap is 5.80 eV, at Γ. Other k-points, in another valley or along a flat band, lie so near an edge in energy that whether the gap is direct is too close to tell. Taken at face value, the valence band is 0.05 eV lower at Γ than at a point near k = (0.33, 0.33, 0). Here k is in the reciprocal axes of the conventional cell.", "In HSE06, G₀W₀'s two edge states lie 4.76 eV apart. With bare exact exchange in place of HSE06's exchange and correlation they would lie 12.3 eV apart, so screening takes back 6.5 eV. The quasiparticles' weights Z are 0.83 at the top and 0.86 at the bottom.", "Convergence: 64 k-points, with the screening and the empty bands cut off at 100 eV, give an unconverged 5.17 eV. Extrapolating the mesh, from 27 and 64 points, changes that by 0.00 eV. Extrapolating the basis, by runs with harder PAW files and cutoffs of up to 400 eV on a coarser mesh, from r²SCAN, and by a remainder that is fitted to higher cutoffs in small cells, changes it by +0.57 eV. An edge lies between the mesh's points, where the correction is interpolated. The numerical error is about ±0.07 eV, mostly from the basis."], "on_the_method": {"caveats": ["An edge lies between the mesh's points, where the correction is interpolated. The numerical error is about ±0.07 eV, mostly from the basis."], "uncertainty_of_the_calculation": {"band gap": "0.07 eV"}}}, "run_times": {"this_calculation": ["G₀W₀@HSE06 quasiparticle energies with their ground state, 2 runs (14 atoms, 294 bands, 100 eV screening cutoff): 13 s (3×3×3 k-mesh) and 25 s (4×4×4 k-mesh) on 4 vCPUs (AMD EPYC).", "G₀W₀@r²SCAN quasiparticle energies with their ground state (14 atoms, 4 k-points, 294 bands, 100 eV screening cutoff): 7 s on 4 vCPUs (AMD EPYC).", "G₀W₀@r²SCAN quasiparticle energies with their ground state, 3 runs (14 atoms, 4 k-points): from 18 s (588 bands, 165 eV screening cutoff) to 13 min (2,130 bands, 400 eV screening cutoff) on 4 vCPUs (AMD EPYC), summing to 15 min.", "r²SCAN single point with band energies (14 atoms, 5×5×5 k-mesh, bands at 6 k-points): 3 s on 4 vCPUs (AMD EPYC).", "Together these used 63 vCPU-minutes."]}}